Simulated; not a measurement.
{"formula": "CoMnP2O7", "space_group": "P1", "property": "surface energy and band edges", "of": {"face": "(1 -1 0)", "terminations": ["half a plane of O, with MnO at 0.77 Å beneath it as cut", "half a plane of O, with O at 0.48 Å and Co at 0.56 Å beneath it as cut"]}, "method": {"name": "r²SCAN+U (U = 2.3 eV on Co and 1.7 eV on Mn) on a slab", "program": "dft"}, "notes": ["The cut leaves half of one plane on each side, and a face that ends in a whole plane can have very different values.", "The cut breaks 6.0 Co–O (2.11 to 2.17 Å), 6.0 Mn–O (2.15 to 2.36 Å) and 3.0 P–O (1.59 Å) bonds per nm², for the two new faces together.", "The slab's two sides differ, so its energy and stress are their means, and any pair of numbers is in the order of the terminations.", "In the slab, the orbitals that have a U started from the crystal's own filling. The free atoms were slightly shaken. The outer ions' other fillings weren't searched, and one may lie lower.", "The slab is bare and stoichiometric. A learned potential (PET-OMat) chose its cut and starting positions, from which r²SCAN+U relaxed it, with its middle held.", "The remaining notes are on the crystal's structure and ground state.", "In our tests on oxides, the gap in r²SCAN with a U missed measured ones by 0.5 eV on average, and was about as often too wide as too narrow.", "r²SCAN+U can choose the wrong magnetic order, or give one to a crystal that really has none.", "With a U, an order of the d orbitals can distort a crystal far more than it really does."], "caution": "Some of these results are doubtful; see the notes after them.", "values": {"mean_surface_energy_J_per_m2": null, "ionisation_energy_eV": null, "electron_affinity_eV": null}, "structure": {"cell": {"a": 4.523, "b": 5.331, "c": 5.371, "alpha": 104.15, "beta": 97.62, "gamma": 97.77}, "sites": [["Co", "1a", 0, 0, 0], ["Mn", "1a", 0.0083, 0.3798, 0.6178], ["P", "1a", 0.411, 0.9018, 0.5361], ["P", "1a", 0.5932, 0.4679, 0.1055], ["O", "1a", 0.2167, 0.7808, 0.7037], ["O", "1a", 0.2377, 0.0511, 0.3769], ["O", "1a", 0.2931, 0.315, 0.9415], ["O", "1a", 0.4991, 0.6512, 0.3523], ["O", "1a", 0.7135, 0.0638, 0.6866], ["O", "1a", 0.7689, 0.6305, 0.96], ["O", "1a", 0.7861, 0.2983, 0.2243]], "relaxed_in": "r²SCAN+U (U = 2.3 eV on Co and 1.7 eV on Mn)", "starting_structure": "a calculated one from the Open Quantum Materials Database", "slab": {"atoms": 66, "thickness_A": 11.0, "surface_cell": {"a": 7.12, "b": 9.57, "gamma": 78.6}}}, "ground_state": {"method": "r²SCAN+U", "program": "dft", "energy_above_hull_meV_per_atom": 2, "magnetic_order": "antiferromagnetic"}, "notes_on_the_results": {"notes": ["The slab, or the cell that it's set against, may not have kept the crystal's state of spins and orbitals. So its figures are unreliable, and none is given as a value.", "The remaining notes are on the crystal's structure and ground state.", "The crystal's structure is within 0.1 Å of space group C2.", "The crystal's relaxation began in space group C2 with 11 atoms in the primitive cell, and didn't keep that symmetry."], "on_the_method": {"known_error": "None applies, since it gives no value."}}, "run_times": {"this_property": ["The learned potential PET-OMat, first guess at the structure, which DFT may not use (22 atoms): 9 s on 4 vCPUs (Intel Xeon).", "The learned potential PET-OMat, screening and relaxations of candidate slabs, 7 runs: from 2.7 min (at most 96 atoms, 1 face) to 9.5 min (at most 96 atoms, 13 faces) on 16 vCPUs, summing to 30 min.", "r²SCAN+U single point, 22 runs (spin-polarised): from 14 s (22 atoms, 48 k-points) to 29 min (110 atoms, 48 k-points, cell with vacuum) on 16 vCPUs (AMD EPYC), summing to 1.7 h.", "r²SCAN+U single point (132 atoms, 55 k-points, spin-polarised, cell with vacuum): 50 min on 32 vCPUs (AMD EPYC).", "r²SCAN+U relaxation in a fixed cell, 7 runs (spin-polarised): from 34 s (22 atoms, 48 k-points, 6 steps) to 14 min (132 atoms, 8 k-points, cell with vacuum, 10 steps) on 16 vCPUs (AMD EPYC), summing to 36 min.", "r²SCAN+U single point with band energies, 2 runs (spin-polarised): 12 s (22 atoms, 36 k-points, bands at 1 k-point) and 9.2 min (132 atoms, 8 k-points, bands at 22 k-points, cell with vacuum) on 16 vCPUs (AMD EPYC).", "r²SCAN+U single point with band energies (22 atoms, 24 k-points, bands at 1 k-point, spin-polarised): 22 s on 4 vCPUs (AMD EPYC).", "HSE06 single point with band energies (22 atoms, 24 k-points, bands at 2 k-points, spin-polarised): 60 s on 16 vCPUs (AMD EPYC).", "Together these used 74 vCPU-hours.", "These runs were for 8 cuts of its faces together."]}}